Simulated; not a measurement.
{"formula": "K2NaOCl", "space_group": "Amm2", "property": "effective masses", "method": {"name": "r²SCAN+rVV10 without spin–orbit coupling or phonons, as the bare bands' conductivity masses, averaged over each edge's carriers at 300 K", "program": "The DFT code and BoltzTraP2 26.3.1", "known_error": "In our tests against HSE06 with spin–orbit coupling, r²SCAN's mean masses were 8% off for the electrons of 12 semiconductors and 13% off for the holes of nine, which were mostly too light."}, "notes": ["A carrier's mass is the harmonic mean over directions.", "The distance to the next band is the least at one k-point, among the states within 0.1 eV of the edge.", "Values are capped at 50 mₑ. A heavier mass is only rough, and the interpolation's noise can make it far too light.", "The remaining notes are on the crystal's structure and ground state.", "The gap in r²SCAN+rVV10 is typically 20 to 30% too narrow, by our tests."], "values": {"electron_mass_mₑ": 0.44, "electron_masses_by_direction_mₑ": {"along a": 0.43, "along b": 0.44, "along c": 0.44}, "electron_density_of_states_mass_mₑ": 0.43, "effective_density_of_conduction_states_at_300_K_per_cm3": 7e+18, "conduction_bottom_at": "Γ", "distance_to_the_next_conduction_band_eV": 2.25, "hole_mass_mₑ": 2.1, "hole_masses_by_direction_mₑ": {"along b": 1.4, "along c": 1.4, "along a": "over 50"}, "hole_density_of_states_mass_mₑ": 12, "effective_density_of_valence_states_at_300_K_per_cm3": 1e+21, "valence_top_at": "Γ", "distance_to_the_next_valence_band_eV": 0.0}, "structure": {"cell": {"a": 4.36, "b": 7.349, "c": 7.348}, "sites": [["K", "4d", 0, 0.2491, 0], ["Na", "2b", 0.5, 0, 0.2534], ["O", "2a", 0, 0, 0.2507], ["Cl", "2b", 0.5, 0, 0.7482]], "relaxed_in": "r²SCAN+rVV10", "starting_structure": "a calculated one, made by putting other elements into a structure from the Materials Project or the Crystallography Open Database and relaxing it with the learned potential PET-OMat"}, "ground_state": {"method": "r²SCAN+rVV10", "program": "dft", "energy_above_hull_meV_per_atom": 61, "magnetic_order": "none"}, "notes_on_the_results": {"notes": ["Holes, whose edge lies at Γ: 1.38 mₑ along b, 1.40 along c and 300 along a, with a harmonic mean of 2.08. Their density-of-states mass, with all bands and valleys, is 11.7 mₑ. Two bands meet at the edge, to within 5 meV.", "The remaining notes are on the crystal's structure and ground state.", "The crystal's structure is within 0.1 Å of space group P4/mmm."]}, "run_times": {"this_property": ["r²SCAN+rVV10 single point with band energies, 4 runs (5 atoms, 72 k-points): from 7 s (bands at 1 k-point) to 18 s (bands at 251 k-points) on 4 vCPUs, summing to 42 s.", "r²SCAN+rVV10 single point with band energies, 3 runs (5 atoms, 72 k-points): from 8 s (bands at 320 k-points) to 9 s (bands at 281 k-points) on 16 vCPUs (Intel Xeon), summing to 25 s.", "BoltzTraP2, band interpolation and Boltzmann transport (5 atoms, 4 bands, 668 irreducible k-points): 35 s on 4 vCPUs (AMD EPYC).", "Together these used 12 vCPU-minutes."]}}